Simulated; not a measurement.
{"formula": "ScIr2", "space_group": "Fd-3m", "property": "relaxed structure and ground state", "method": {"name": "vdW-DF2", "program": "VASP 6.6.1", "in_general": "The crystal is relaxed with density functional theory in VASP, a plane-wave PAW code, using vdW-DF2, a nonlocal van der Waals functional, with spin. DFT starts from a learned potential's guess (PET-MAD or PET-OMat) where that lies near the starting structure, and from the starting structure too where the guess goes far. A few collinear magnetic orders are tried wherever a moment survives, and the relaxation keeps the starting symmetry unless such an order lowers it. All this is at 0 K, for perfectly ordered crystals, without zero-point energy, spin–orbit coupling or a Hubbard U. VASP gives the energies, forces and stresses, and our own optimiser moves the atoms and the cell, with the stress corrected for the finite cutoff."}, "values": {"volume_Å3_per_atom": 18.13, "density_g_per_cm3": 13.11, "formation_energy_eV_per_atom": -0.804, "band_gap_eV": 0.0, "magnetic_order": "none"}, "structure": {"origin_choice": 2, "cell": {"a": 7.578}, "sites": [["Sc", "8a", 0.125, 0.125, 0.125], ["Ir", "16d", 0.5, 0.5, 0.5]], "relaxed_in": "vdW-DF2", "starting_structure": "a measured one from the Crystallography Open Database", "before_relaxation": {"space_group": "Fd-3m", "origin_choice": 2, "cell": {"a": 7.348}, "sites": [["Sc", "8a", 0.125, 0.125, 0.125], ["Ir", "16d", 0.5, 0.5, 0.5]]}}, "measured": ["Measured at an unlisted temperature: a = 7.348 Å (Compton and Matthias, Acta Crystallographica 12, 651, 1959; COD 2310175). The relaxed volume is 9.7% larger."], "notes_on_the_results": {"notes": ["Relaxed ScIr₂: space group Fd-3m, 6 atoms in the primitive cell, 18.13 Å³ per atom, 13.11 g/cm³", "Neighbours: Sc has 12 Ir at 3.14 Å and 4 Sc at 3.28 Å. Ir has 6 Ir at 2.68 Å and 6 Sc at 3.14 Å [icosahedron].", "Formation energy: −0.804 eV per atom, from hcp Sc (space group P6_3/mmc) and fcc Ir (space group Fm-3m).", "Magnetism: no moments. No lower state came from starting with parallel or opposed spins.", "Band gap (vdW-DF2): none, so it is a metal. The density of states at the Fermi level, averaged over about 0.1 eV, is 0.64 per eV per atom."]}, "run_times": {"this_calculation": ["VASP, vdW-DF2 single point, 9 runs (6 atoms): from 36 s (6×6×6 k-mesh, light settings) to 91 s (6×6×6 k-mesh, spin-polarised, light settings) on 16 vCPUs (AMD EPYC), summing to 8.5 min.", "The learned potential PET-OMat, finite-difference Hessian to precondition DFT's relaxation (6 atoms): 12 s on 4 vCPUs (AMD EPYC).", "VASP, vdW-DF2 relaxation (6 atoms, 6×6×6 k-mesh, 3 steps): 75 s on 16 vCPUs (Intel Xeon).", "VASP, vdW-DF2 single point with band energies (6 atoms, 432 k-points, bands at 45 k-points): 62 s on 16 vCPUs (AMD EPYC).", "Together these used 2.9 vCPU-hours."]}}